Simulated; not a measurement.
{"material": "monolayer HfSe₂ on Sn(101)", "family": "contacts to monolayer semiconductors", "design": {"channel": "HfSe2", "contact": "Sn", "face": "(101)"}, "system": "monolayer HfSe₂ on Sn(101)", "channel": "HfSe₂", "contact": "Sn", "contact_structure": "white tin", "contact_face": "(101)", "method": "One unstrained sheet on a slab of the contact, relaxed in r²SCAN+rVV10 by our DFT code, with 0.1 eV of Gaussian smearing, from a structure that the learned potential PET-MAD had chosen and relaxed. The free sheet's HSE06 band edges, with spin–orbit shifts from r²SCAN in VASP, are placed by the electrostatic potential at the sheet's innermost atoms. The values are the cells' weighted mean.", "check_against_measurements": {"summary": "Against published spectra of 18 monolayers on clean conductors (such as those of Bruix et al.), hole barriers were 0.20 eV off (root mean square, and 0.64 at worst), and the change from one channel to another 0.13 eV off, while three monolayer transistors' electron barriers (Xing et al. and Liu et al.) were 0.16 to 0.63 eV under the calculated ones. The change from one contact to another is much less sure: in those spectra it was 0.23 eV off, no better than predicting no change (0.20), and in devices, mostly of thicker flakes that were calculated as one sheet, it was 0.34 eV off against 0.42, a gain that rests on one laboratory's series, with only 5 of 14 large calculated changes measured at half their size or more. One more measured contact gave no result, as its relaxation didn't settle. A later comparison, with one spectrum each of MoSSe, WSSe, PtTe₂, phosphorene, arsenene and PbI₂ (such as that of Sakano et al.), was worse: their hole barriers were 0.38 eV off (0.73 for phosphorene), and a change of channel 0.41 eV, against 0.73 for predicting none. Beyond those, only the dichalcogenides of Mo and W, PtSe₂, InSe and GaSe were compared. The other properties, the metallic compounds and most of the other contacts weren't.", "properties": {"electron barrier": {"bar": "missed, with an error of 0.23 eV in a change of contact in spectra, against 0.20 for predicting no change, though it met the bar in devices and, over all the spectra, for a change of channel", "least_change_taken_as_resolved": "0.45 eV"}, "hole barrier": {"bar": "missed, with an error of 0.23 eV in a change of contact in spectra, against 0.20 for predicting no change, though it met the bar in devices and, over all the spectra, for a change of channel", "least_change_taken_as_resolved": "0.45 eV"}}, "failed": {"a barrier's change between two contacts, against spectra": "an error in a change of 0.23 eV, against a bar of 0.40 and 0.20 for predicting no change, though it beat that against devices"}}, "limits": "This is an ideal, clean and static contact to an undoped sheet, unlike a metal that is evaporated straight onto one. The free sheet's edges are moved rigidly, which leaves out the contact's screening of the gap and the mixing of their states. Barriers read from transistors can be far lower. Only pure Fe, Co and Ni have spin, and no charge density wave is looked for, though a contact's free top layer can relax into one. The sheet can shift one thin slab's work function by up to about 0.3 eV.", "definitions": "The electron barrier is the sheet's conduction edge less the Fermi level, and the hole barrier the Fermi level less its valence edge. The spacing is between the two facing planes of atoms. The work of separation parts the two without letting either relax.", "free_sheet": {"structure": "1T", "lattice_A": [3.754, 3.754], "ionisation_energy_eV": 5.908, "electron_affinity_eV": 4.772}, "values": {"electron_barrier_eV": 0.22, "hole_barrier_eV": 0.916, "work_function_of_slab_underside_eV": 4.169, "vacuum_level_change_on_adding_sheet_eV": 0.759, "rigid_work_of_separation_J_per_m2": 0.389, "spacing_between_outer_planes_A": 3.093}, "cells": [{"contact_thickness": "8 planes", "contact_strains": [0.017, 0.0016], "area_A2": 158.7, "weight": 0.5, "values": {"electron_barrier_eV": 0.228, "hole_barrier_eV": 0.908, "work_function_of_slab_underside_eV": 4.229, "vacuum_level_change_on_adding_sheet_eV": 0.72, "rigid_work_of_separation_J_per_m2": 0.365, "spacing_between_outer_planes_A": 3.14}, "largest_force_eV_per_A": 0.008, "structure_from_learned_potential": {"cell_A": [[-9.386, -9.754, 0.0], [3.754, -13.006, 0.0], [0.0, 0.0, 28.782]], "symbols": ["Hf", "Se", "Se", "Hf", "Se", "Se", "Hf", "Se", "Se", "Hf", "Se", "Se", "Hf", "Se", "Se", "Hf", "Se", "Se", "Hf", "Se", "Se", "Hf", "Se", "Se", "Hf", "Se", "Se", "Hf", "Se", "Se", "Hf", "Se", "Se", "Hf", "Se", "Se", "Hf", "Se", "Se", "Sn", "Sn", "Sn", "Sn", "Sn", "Sn", "Sn", "Sn", "Sn", "Sn", "Sn", "Sn", "Sn", "Sn", "Sn", "Sn", "Sn", "Sn", "Sn", "Sn", "Sn", "Sn", "Sn", "Sn", "Sn", "Sn", "Sn", "Sn", "Sn", "Sn", "Sn", "Sn", "Sn", "Sn", "Sn", "Sn", "Sn", "Sn", "Sn", "Sn", "Sn", "Sn", "Sn", "Sn", "Sn", "Sn", "Sn", "Sn", "Sn", "Sn", "Sn", "Sn", "Sn", "Sn", "Sn", "Sn", "Sn", "Sn", "Sn", "Sn", "Sn", "Sn", "Sn", "Sn"], "positions_A": [[-9.822, -34.957, 20.23], [-9.794, -32.779, 21.763], [-7.933, -33.878, 18.656], [-11.693, -31.699, 20.242], [-11.678, -29.522, 21.775], [-9.819, -30.617, 18.656], [-13.562, -28.449, 20.228], [-13.564, -26.275, 21.769], [-11.686, -27.367, 18.647], [-7.92, -31.689, 20.209], [-7.92, -29.531, 21.757], [-6.046, -30.622, 18.627], [-9.805, -28.442, 20.22], [-9.801, -26.278, 21.767], [-7.93, -27.371, 18.637], [-11.689, -25.204, 20.224], [-11.677, -23.026, 21.758], [-9.804, -24.129, 18.65], [-6.041, -28.453, 20.206], [-6.047, -26.291, 21.766], [-4.169, -27.351, 18.64], [-7.915, -25.21, 20.223], [-7.926, -23.035, 21.766], [-6.047, -24.104, 18.656], [-9.789, -21.951, 20.215], [-9.801, -19.778, 21.751], [-7.915, -20.868, 18.642], [-4.174, -25.193, 20.222], [-4.177, -23.029, 21.782], [-2.296, -24.102, 18.652], [-6.046, -21.936, 20.23], [-6.054, -19.769, 21.773], [-4.167, -20.859, 18.651], [-7.92, -18.691, 20.208], [-7.927, -16.527, 21.759], [-6.04, -17.607, 18.634], [-6.053, -15.445, 20.212], [-6.055, -13.278, 21.771], [-4.17, -14.355, 18.647], [-0.026, -15.071, 15.556], [-4.012, -17.147, 15.481], [1.408, -9.418, 15.51], [-2.591, -11.412, 15.574], [-6.576, -13.5, 15.454], [-1.195, -5.74, 15.522], [-5.16, -7.77, 15.55], [0.246, -0.088, 15.496], [-2.318, -8.481, 15.105], [-6.282, -10.531, 15.229], [-0.941, -2.793, 15.125], [-1.128, -17.831, 15.155], [-5.132, -19.89, 15.161], [0.236, -12.132, 15.106], [-3.697, -14.181, 15.231], [1.656, -6.468, 15.133], [-1.723, -14.671, 12.871], [-5.712, -16.703, 12.871], [-0.316, -8.981, 12.871], [-4.305, -11.013, 12.871], [-8.294, -13.045, 12.871], [-2.897, -5.323, 12.871], [-6.886, -7.355, 12.871], [2.266, -12.639, 12.871], [-3.973, -8.075, 12.521], [-7.962, -10.108, 12.521], [1.189, -15.391, 12.521], [-2.8, -17.423, 12.521], [2.597, -9.701, 12.521], [-1.392, -11.733, 12.521], [-5.381, -13.766, 12.521], [0.016, -6.043, 12.521], [-3.212, -14.304, 10.013], [-7.201, -16.336, 10.013], [-1.804, -8.614, 10.013], [-5.793, -10.646, 10.013], [-0.396, -2.924, 10.013], [-4.385, -4.956, 10.013], [-4.62, -19.994, 10.013], [0.777, -12.271, 10.013], [-5.462, -7.708, 9.639], [3.69, -12.992, 9.639], [-0.3, -15.024, 9.639], [-4.289, -17.056, 9.639], [1.108, -9.334, 9.639], [-2.881, -11.366, 9.639], [-6.87, -13.398, 9.639], [-1.473, -5.676, 9.639], [-4.701, -13.936, 7.382], [0.696, -6.214, 7.382], [-3.293, -8.246, 7.382], [-7.282, -10.278, 7.382], [-1.885, -2.556, 7.382], [-2.12, -17.594, 7.382], [-6.109, -19.626, 7.382], [-0.712, -11.904, 7.382], [-6.951, -7.341, 7.0], [2.201, -12.625, 7.0], [-1.788, -14.657, 7.0], [-5.777, -16.689, 7.0], [-0.38, -8.967, 7.0], [-4.37, -10.999, 7.0], [-8.359, -13.031, 7.0], [-2.962, -5.309, 7.0]]}, "structure_after_dft": {"cell_A": [[-9.386, -9.754, 0.0], [3.754, -13.006, 0.0], [0.0, 0.0, 28.782]], "symbols": ["Hf", "Se", "Se", "Hf", "Se", "Se", "Hf", "Se", "Se", "Hf", "Se", "Se", "Hf", "Se", "Se", "Hf", "Se", "Se", "Hf", "Se", "Se", "Hf", "Se", "Se", "Hf", "Se", "Se", "Hf", "Se", "Se", "Hf", "Se", "Se", "Hf", "Se", "Se", "Hf", "Se", "Se", "Sn", "Sn", "Sn", "Sn", "Sn", "Sn", "Sn", "Sn", "Sn", "Sn", "Sn", "Sn", "Sn", "Sn", "Sn", "Sn", "Sn", "Sn", "Sn", "Sn", "Sn", "Sn", "Sn", "Sn", "Sn", "Sn", "Sn", "Sn", "Sn", "Sn", "Sn", "Sn", "Sn", "Sn", "Sn", "Sn", "Sn", "Sn", "Sn", "Sn", "Sn", "Sn", "Sn", "Sn", "Sn", "Sn", "Sn", "Sn", "Sn", "Sn", "Sn", "Sn", "Sn", "Sn", "Sn", "Sn", "Sn", "Sn", "Sn", "Sn", "Sn", "Sn", "Sn", "Sn"], "positions_A": [[-9.814, -34.956, 20.254], [-9.799, -32.778, 21.787], [-7.937, -33.877, 18.67], [-11.685, -31.696, 20.245], [-11.69, -29.528, 21.789], [-9.812, -30.615, 18.67], [-13.559, -28.444, 20.22], [-13.576, -26.284, 21.782], [-11.676, -27.362, 18.667], [-7.922, -31.694, 20.231], [-7.913, -29.529, 21.775], [-6.059, -30.625, 18.626], [-9.807, -28.448, 20.244], [-9.794, -26.279, 21.788], [-7.944, -27.372, 18.639], [-11.69, -25.206, 20.253], [-11.673, -23.027, 21.785], [-9.817, -24.127, 18.658], [-6.048, -28.451, 20.2], [-6.046, -26.292, 21.763], [-4.168, -27.354, 18.632], [-7.921, -25.205, 20.224], [-7.919, -23.033, 21.769], [-6.048, -24.114, 18.648], [-9.794, -21.949, 20.229], [-9.792, -19.775, 21.764], [-7.926, -20.875, 18.638], [-4.171, -25.189, 20.215], [-4.179, -23.031, 21.778], [-2.281, -24.109, 18.657], [-6.044, -21.937, 20.214], [-6.056, -19.774, 21.761], [-4.157, -20.861, 18.64], [-7.923, -18.69, 20.195], [-7.93, -16.532, 21.751], [-6.037, -17.604, 18.624], [-6.052, -15.439, 20.207], [-6.063, -13.284, 21.78], [-4.159, -14.355, 18.664], [-0.055, -15.062, 15.538], [-4.054, -17.124, 15.481], [1.376, -9.406, 15.498], [-2.621, -11.409, 15.554], [-6.627, -13.476, 15.48], [-1.221, -5.728, 15.506], [-5.207, -7.764, 15.521], [0.2, -0.07, 15.494], [-2.377, -8.464, 15.137], [-6.366, -10.511, 15.2], [-1.001, -2.773, 15.139], [-1.202, -17.809, 15.166], [-5.191, -19.865, 15.17], [0.184, -12.119, 15.132], [-3.788, -14.156, 15.202], [1.601, -6.442, 15.15], [-1.723, -14.671, 12.847], [-5.712, -16.703, 12.847], [-0.316, -8.981, 12.847], [-4.305, -11.013, 12.847], [-8.294, -13.045, 12.847], [-2.897, -5.323, 12.847], [-6.886, -7.355, 12.847], [2.266, -12.639, 12.847], [-3.973, -8.075, 12.511], [-7.962, -10.108, 12.511], [1.189, -15.391, 12.511], [-2.8, -17.423, 12.511], [2.597, -9.701, 12.511], [-1.392, -11.733, 12.511], [-5.381, -13.766, 12.511], [0.016, -6.043, 12.511], [-3.212, -14.304, 10.005], [-7.201, -16.336, 10.005], [-1.804, -8.614, 10.005], [-5.793, -10.646, 10.005], [-0.396, -2.924, 10.005], [-4.385, -4.956, 10.005], [-4.62, -19.994, 10.005], [0.777, -12.271, 10.005], [-5.462, -7.708, 9.666], [3.69, -12.992, 9.666], [-0.3, -15.024, 9.666], [-4.289, -17.056, 9.666], [1.108, -9.334, 9.666], [-2.881, -11.366, 9.666], [-6.87, -13.398, 9.666], [-1.473, -5.676, 9.666], [-4.701, -13.936, 7.363], [0.696, -6.214, 7.363], [-3.293, -8.246, 7.363], [-7.282, -10.278, 7.363], [-1.885, -2.556, 7.363], [-2.12, -17.594, 7.363], [-6.109, -19.626, 7.363], [-0.712, -11.904, 7.363], [-6.951, -7.341, 7.024], [2.201, -12.625, 7.024], [-1.788, -14.657, 7.024], [-5.777, -16.689, 7.024], [-0.38, -8.967, 7.024], [-4.37, -10.999, 7.024], [-8.359, -13.031, 7.024], [-2.962, -5.309, 7.024]]}}, {"contact_thickness": "10 planes", "contact_strains": [0.017, 0.0016], "area_A2": 158.7, "weight": 0.5, "values": {"electron_barrier_eV": 0.212, "hole_barrier_eV": 0.924, "work_function_of_slab_underside_eV": 4.109, "vacuum_level_change_on_adding_sheet_eV": 0.797, "rigid_work_of_separation_J_per_m2": 0.413, "spacing_between_outer_planes_A": 3.047}, "largest_force_eV_per_A": 0.007, "structure_from_learned_potential": {"cell_A": [[-9.386, -9.754, 0.0], [3.754, -13.006, 0.0], [0.0, 0.0, 31.477]], "symbols": ["Hf", "Se", "Se", "Hf", "Se", "Se", "Hf", "Se", "Se", "Hf", "Se", "Se", "Hf", "Se", "Se", "Hf", "Se", "Se", "Hf", "Se", "Se", "Hf", "Se", "Se", "Hf", "Se", "Se", "Hf", "Se", "Se", "Hf", "Se", "Se", "Hf", "Se", "Se", "Hf", "Se", "Se", "Sn", "Sn", "Sn", "Sn", "Sn", "Sn", "Sn", "Sn", "Sn", "Sn", "Sn", "Sn", "Sn", "Sn", "Sn", "Sn", "Sn", "Sn", "Sn", "Sn", "Sn", "Sn", "Sn", "Sn", "Sn", "Sn", "Sn", "Sn", "Sn", "Sn", "Sn", "Sn", "Sn", "Sn", "Sn", "Sn", "Sn", "Sn", "Sn", "Sn", "Sn", "Sn", "Sn", "Sn", "Sn", "Sn", "Sn", "Sn", "Sn", "Sn", "Sn", "Sn", "Sn", "Sn", "Sn", "Sn", "Sn", "Sn", "Sn", "Sn", "Sn", "Sn", "Sn", "Sn", "Sn", "Sn", "Sn", "Sn", "Sn", "Sn", "Sn", "Sn", "Sn", "Sn", "Sn", "Sn", "Sn", "Sn", "Sn", "Sn"], "positions_A": [[-5.381, -36.984, 22.91], [-5.389, -34.824, 24.458], [-3.498, -35.909, 21.324], [-7.26, -33.746, 22.904], [-7.258, -31.583, 24.457], [-5.378, -32.645, 21.332], [-9.138, -30.505, 22.922], [-9.136, -28.329, 24.459], [-7.259, -29.391, 21.354], [-3.506, -33.753, 22.913], [-3.517, -31.583, 24.471], [-1.625, -32.67, 21.351], [-5.378, -30.486, 22.919], [-5.388, -28.322, 24.475], [-3.505, -29.408, 21.339], [-7.253, -27.221, 22.929], [-7.27, -25.06, 24.473], [-5.383, -26.153, 21.335], [-1.647, -30.506, 22.932], [-1.625, -28.324, 24.46], [0.238, -29.43, 21.352], [-3.517, -27.244, 22.93], [-3.508, -25.074, 24.473], [-1.643, -26.159, 21.344], [-5.386, -23.995, 22.927], [-5.397, -21.826, 24.477], [-3.512, -22.908, 21.352], [0.248, -27.237, 22.906], [0.255, -25.078, 24.455], [2.122, -26.162, 21.326], [-1.635, -23.99, 22.923], [-1.624, -21.826, 24.475], [0.237, -22.915, 21.336], [-3.517, -20.751, 22.941], [-3.505, -18.569, 24.468], [-1.64, -19.678, 21.354], [-1.626, -17.496, 22.917], [-1.629, -15.32, 24.448], [0.249, -16.402, 21.345], [-0.075, -15.101, 18.35], [-4.056, -17.062, 18.36], [1.314, -9.424, 18.267], [-2.688, -11.402, 18.332], [-6.642, -13.425, 18.34], [-1.235, -5.769, 18.325], [-5.257, -7.72, 18.331], [0.129, -0.047, 18.284], [-2.441, -8.448, 17.811], [-6.396, -10.478, 17.86], [-1.008, -2.796, 17.876], [-1.263, -17.787, 17.795], [-5.207, -19.832, 17.948], [0.141, -12.136, 17.834], [-3.829, -14.135, 17.802], [1.604, -6.444, 17.956], [-1.723, -14.671, 15.696], [-5.712, -16.703, 15.696], [-0.316, -8.981, 15.696], [-4.305, -11.013, 15.696], [-8.294, -13.045, 15.696], [-2.897, -5.323, 15.696], [-6.886, -7.355, 15.696], [2.266, -12.639, 15.696], [-3.973, -8.075, 15.188], [-7.962, -10.108, 15.188], [1.189, -15.391, 15.188], [-2.8, -17.423, 15.188], [2.597, -9.701, 15.188], [-1.392, -11.733, 15.188], [-5.381, -13.766, 15.188], [0.016, -6.043, 15.188], [-3.212, -14.304, 12.925], [-7.201, -16.336, 12.925], [-1.804, -8.614, 12.925], [-5.793, -10.646, 12.925], [-0.396, -2.924, 12.925], [-4.385, -4.956, 12.925], [-4.62, -19.994, 12.925], [0.777, -12.271, 12.925], [-5.462, -7.708, 12.406], [3.69, -12.992, 12.406], [-0.3, -15.024, 12.406], [-4.289, -17.056, 12.406], [1.108, -9.334, 12.406], [-2.881, -11.366, 12.406], [-6.87, -13.398, 12.406], [-1.473, -5.676, 12.406], [-4.701, -13.936, 10.107], [0.696, -6.214, 10.107], [-3.293, -8.246, 10.107], [-7.282, -10.278, 10.107], [-1.885, -2.556, 10.107], [-2.12, -17.594, 10.107], [-6.109, -19.626, 10.107], [-0.712, -11.904, 10.107], [-6.951, -7.341, 9.623], [2.201, -12.625, 9.623], [-1.788, -14.657, 9.623], [-5.777, -16.689, 9.623], [-0.38, -8.967, 9.623], [-4.37, -10.999, 9.623], [-8.359, -13.031, 9.623], [-2.962, -5.309, 9.623], [-6.19, -13.569, 7.448], [-0.793, -5.847, 7.448], [-4.782, -7.879, 7.448], [-8.771, -9.911, 7.448], [0.381, -15.195, 7.448], [-3.608, -17.227, 7.448], [1.789, -9.505, 7.448], [-2.2, -11.537, 7.448], [-4.685, -19.98, 7.0], [0.712, -12.257, 7.0], [-3.277, -14.29, 7.0], [-7.266, -16.322, 7.0], [-1.869, -8.6, 7.0], [-5.858, -10.632, 7.0], [-0.461, -2.91, 7.0], [-4.45, -4.942, 7.0]]}, "structure_after_dft": {"cell_A": [[-9.386, -9.754, 0.0], [3.754, -13.006, 0.0], [0.0, 0.0, 31.477]], "symbols": ["Hf", "Se", "Se", "Hf", "Se", "Se", "Hf", "Se", "Se", "Hf", "Se", "Se", "Hf", "Se", "Se", "Hf", "Se", "Se", "Hf", "Se", "Se", "Hf", "Se", "Se", "Hf", "Se", "Se", "Hf", "Se", "Se", "Hf", "Se", "Se", "Hf", "Se", "Se", "Hf", "Se", "Se", "Sn", "Sn", "Sn", "Sn", "Sn", "Sn", "Sn", "Sn", "Sn", "Sn", "Sn", "Sn", "Sn", "Sn", "Sn", "Sn", "Sn", "Sn", "Sn", "Sn", "Sn", "Sn", "Sn", "Sn", "Sn", "Sn", "Sn", "Sn", "Sn", "Sn", "Sn", "Sn", "Sn", "Sn", "Sn", "Sn", "Sn", "Sn", "Sn", "Sn", "Sn", "Sn", "Sn", "Sn", "Sn", "Sn", "Sn", "Sn", "Sn", "Sn", "Sn", "Sn", "Sn", "Sn", "Sn", "Sn", "Sn", "Sn", "Sn", "Sn", "Sn", "Sn", "Sn", "Sn", "Sn", "Sn", "Sn", "Sn", "Sn", "Sn", "Sn", "Sn", "Sn", "Sn", "Sn", "Sn", "Sn", "Sn", "Sn", "Sn"], "positions_A": [[-5.388, -36.989, 22.855], [-5.389, -34.826, 24.398], [-3.505, -35.91, 21.261], [-7.272, -33.744, 22.851], [-7.259, -31.584, 24.406], [-5.384, -32.647, 21.271], [-9.144, -30.498, 22.877], [-9.135, -28.326, 24.418], [-7.263, -29.4, 21.298], [-3.508, -33.751, 22.852], [-3.516, -31.586, 24.416], [-1.621, -32.665, 21.296], [-5.379, -30.49, 22.866], [-5.385, -28.324, 24.42], [-3.502, -29.412, 21.287], [-7.256, -27.23, 22.875], [-7.266, -25.064, 24.412], [-5.384, -26.159, 21.274], [-1.638, -30.504, 22.884], [-1.627, -28.322, 24.411], [0.244, -29.425, 21.299], [-3.513, -27.245, 22.873], [-3.514, -25.074, 24.417], [-1.638, -26.154, 21.292], [-5.388, -23.995, 22.86], [-5.401, -21.83, 24.419], [-3.509, -22.901, 21.296], [0.248, -27.238, 22.86], [0.255, -25.076, 24.413], [2.118, -26.164, 21.271], [-1.636, -23.991, 22.877], [-1.626, -21.827, 24.433], [0.231, -22.909, 21.283], [-3.515, -20.75, 22.893], [-3.506, -18.57, 24.424], [-1.639, -19.673, 21.302], [-1.626, -17.49, 22.875], [-1.626, -15.315, 24.409], [0.248, -16.411, 21.291], [-0.042, -15.097, 18.235], [-4.03, -17.09, 18.264], [1.347, -9.418, 18.225], [-2.635, -11.419, 18.228], [-6.614, -13.449, 18.251], [-1.219, -5.763, 18.245], [-5.222, -7.744, 18.25], [0.174, -0.057, 18.218], [-2.392, -8.466, 17.844], [-6.359, -10.499, 17.883], [-0.962, -2.796, 17.898], [-1.213, -17.809, 17.835], [-5.183, -19.851, 17.941], [0.202, -12.136, 17.864], [-3.784, -14.152, 17.843], [1.622, -6.448, 17.938], [-1.723, -14.671, 15.693], [-5.712, -16.703, 15.693], [-0.316, -8.981, 15.693], [-4.305, -11.013, 15.693], [-8.294, -13.045, 15.693], [-2.897, -5.323, 15.693], [-6.886, -7.355, 15.693], [2.266, -12.639, 15.693], [-3.973, -8.075, 15.184], [-7.962, -10.108, 15.184], [1.189, -15.391, 15.184], [-2.8, -17.423, 15.184], [2.597, -9.701, 15.184], [-1.392, -11.733, 15.184], [-5.381, -13.766, 15.184], [0.016, -6.043, 15.184], [-3.212, -14.304, 12.946], [-7.201, -16.336, 12.946], [-1.804, -8.614, 12.946], [-5.793, -10.646, 12.946], [-0.396, -2.924, 12.946], [-4.385, -4.956, 12.946], [-4.62, -19.994, 12.946], [0.777, -12.271, 12.946], [-5.462, -7.708, 12.434], [3.69, -12.992, 12.434], [-0.3, -15.024, 12.434], [-4.289, -17.056, 12.434], [1.108, -9.334, 12.434], [-2.881, -11.366, 12.434], [-6.87, -13.398, 12.434], [-1.473, -5.676, 12.434], [-4.701, -13.936, 10.175], [0.696, -6.214, 10.175], [-3.293, -8.246, 10.175], [-7.282, -10.278, 10.175], [-1.885, -2.556, 10.175], [-2.12, -17.594, 10.175], [-6.109, -19.626, 10.175], [-0.712, -11.904, 10.175], [-6.951, -7.341, 9.666], [2.201, -12.625, 9.666], [-1.788, -14.657, 9.666], [-5.777, -16.689, 9.666], [-0.38, -8.967, 9.666], [-4.37, -10.999, 9.666], [-8.359, -13.031, 9.666], [-2.962, -5.309, 9.666], [-6.19, -13.569, 7.511], [-0.793, -5.847, 7.511], [-4.782, -7.879, 7.511], [-8.771, -9.911, 7.511], [0.381, -15.195, 7.511], [-3.608, -17.227, 7.511], [1.789, -9.505, 7.511], [-2.2, -11.537, 7.511], [-4.685, -19.98, 7.11], [0.712, -12.257, 7.11], [-3.277, -14.29, 7.11], [-7.266, -16.322, 7.11], [-1.869, -8.6, 7.11], [-5.858, -10.632, 7.11], [-0.461, -2.91, 7.11], [-4.45, -4.942, 7.11]]}}], "notes_on_the_results": {"notes": ["in the slab's own method the sheet's conduction edge lies at +0.05 eV from the Fermi level, so with 0.1 eV of smearing electrons enter that band and hold the Fermi level there; the electron barrier uses HSE06's edge with its spin–orbit shift, which lies at +0.17 eV from that one"]}, "run_times": ["starting structure from the learned potential PET-MAD, 2 runs (103 to 119 atoms): 32 to 38 s each on 16 vCPUs (AMD EPYC).", "r²SCAN+rVV10 relaxation in our DFT code, 2 runs (103 to 119 atoms): 537 to 621 s each on 60 vCPUs (AMD EPYC).", "r²SCAN+rVV10 single point in our DFT code, 2 runs (103 to 119 atoms): 394 to 492 s each on 60 vCPUs (Intel Xeon).", "r²SCAN+rVV10 single points on the whole and its two parts in our DFT code, 2 runs (103 to 119 atoms): 198 to 882 s each on 60 vCPUs (AMD EPYC, Intel Xeon)."]}